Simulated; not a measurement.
{"formula": "Ca2Cu(PO4)2", "space_group": "C2/m", "property": "lattice thermal conductivity", "of": {"temperature_K": 300}, "method": {"name": "the phonons' Boltzmann equation with three-phonon, four-phonon and isotope scattering but none by spins, and wave-like tunnelling between branches, on forces from r²SCAN", "program": "The DFT code, phono3py 4.13 and FourPhonon 1.3, with our own scripts for the force constants", "known_error": "Our test against measurement left out runs that failed such a check."}, "notes": ["The crystal is taken as perfectly ordered, and any mixing of its elements on one kind of site, as in a solid solution, would usually lower the conductivity, and greatly if their masses differ widely.", "An element's sites are numbered in the order in which the structure lists them.", "Wavevectors q are in the reciprocal axes of the conventional cell.", "The remaining notes are on the crystal's structure and ground state.", "r²SCAN can choose the wrong magnetic order, or give one to a crystal that really has none."], "caution": "Some of these results are doubtful; see the notes after them.", "values": {"conductivity_W_per_m_K": null}, "structure": {"cell": {"a": 11.062, "b": 5.034, "c": 6.315, "beta": 108.64}, "sites": [["Ca", "4i", 0.3338, 0, 0.2769], ["Cu", "2a", 0, 0, 0], ["P", "4i", 0.3477, 0, 0.7802], ["O", "4i", 0.2118, 0, 0.6183], ["O", "4i", 0.4468, 0, 0.6606], ["O", "8j", 0.1372, 0.254, 0.0628]], "relaxed_in": "r²SCAN", "starting_structure": "a calculated one, made by putting other elements into a structure from the Materials Project or the Crystallography Open Database and relaxing it with the learned potential PET-OMat"}, "ground_state": {"method": "r²SCAN", "program": "dft", "energy_above_hull_meV_per_atom": 7, "magnetic_order": "antiferromagnetic"}, "notes_on_the_results": {"notes": ["The conductivity isn't settled, since the fitted force constants miss the harmonic forces by 23.5%, where the limit is 15%. That is a failure of the fit, which in a magnet or a metal can come of the electrons changing their state as the atoms move.", "The solution itself came to 2.33 W/(m K), as a mean over directions. That and the figures below may be far off, and count as no values. The force constants were fitted to the forces in 54 randomly displaced supercells, with Born charges found by perturbation theory with PBEsol+U, on the crystal as relaxed in that, with a U of 7 eV on Cu.", "By direction, the solution came to 2.32 W/(m K) along a, 2.86 along b and 1.77 along c.", "The forces are those of the antiferromagnetic state that was calculated, at 0 K. Its spins then have less symmetry than the crystal, so the fit averages the force constants over their domains, and misses the harmonic forces by 23.5%. Heat that the spins carry is left out, and so is their scattering of phonons. That scattering would lower the lattice's part, above all where the spins are disordered. In our test at 300 K, MnF₂, MnO and MnTe, and NiO and Fe₂O₃ with a U, came out at 0.7 to 1.4 times their measured conductivities, but Cr₂O₃ at 3.4 times.", "The heat capacity is 2.22 MJ/(m³ K). In displacements as large as classical thermal motion's, the cubic forces are 14% of the harmonic ones. The strongest bonds set that figure, which says little of a loosely held atom. Over all the modes, most of which carry little heat, the phonons' widths are on average 4.0% of their frequencies. Four-phonon collisions make 5% of the scattering of those that carry the heat.", "Half of the heat is carried by phonons below 78 cm⁻¹, and nine tenths below 442, in a spectrum that reaches 1190 and whose widest gap runs from 652 to 929. Half is carried by free paths of over 5.8 nm, in modes that hold 1.7% of the heat capacity. Half is carried by phonons that are faster than 3.0 km/s, and half by those that live longer than 1.9 ps. These medians follow whichever modes still carry the heat, so more scattering can raise them.", "By frequency, in steps of 100 cm⁻¹ from zero, the shares of the heat are 62, 19, 6, 3, 3, 2 and 1%, with 5% above 700. By branch, counted from the lowest at each wavevector, the first 6 carry 13, 28, 24, 3, 2 and 2%, and the other 33 together 29%.", "These are the 8 modes with the largest shares of the heat on this mesh of 630 wavevectors, each with its number of equivalent wavevectors, its frequency, speed and lifetime, and their joint share: branch 3 at q = (1/5, 0, 0), ×2, 43 cm⁻¹, 6.8 km/s, 17 ps, 4.9%; branch 2 at q = (1/5, 0, 0), ×2, 21 cm⁻¹, 3.3 km/s, 45 ps, 3.1%; branch 3 at q = (0, 1/9, 0), ×2, 55 cm⁻¹, 6.6 km/s, 7.3 ps, 2.5%; branch 3 at q = (1/5, 0, −1/7), ×2, 53 cm⁻¹, 6.1 km/s, 8.6 ps, 2.5%; branch 2 at q = (1/5, 1/9, 0), ×4, 39 cm⁻¹, 4.0 km/s, 11 ps, 2.2%; branch 2 at q = (1/5, 1/9, −1/7), ×4, 46 cm⁻¹, 3.7 km/s, 12 ps, 2.1%; branch 2 at q = (0, 0, 1/7), ×2, 25 cm⁻¹, 3.0 km/s, 27 ps, 2.0%; branch 3 at q = (0, 0, 1/7), ×2, 44 cm⁻¹, 5.3 km/s, 7.1 ps, 1.6%. The modes nearest Γ also stand for the longer waves that the mesh misses, so their shares, and those of the lowest frequencies, depend on the mesh.", "It would be 4% higher without four-phonon scattering, the same with one isotope of each element, and the same by relaxation times, which treat every collision as resisting the flow. Tunnelling between modes gives 17% of it, or 0.40 W/(m K), which is left out of the shares of the heat above. Our own correction for the longest sound waves, which phono3py's mesh samples poorly, gives 10% of the conductivity. In grains of 100 nm, whose walls scatter every phonon, it is 2.03 W/(m K), or 87% as much. That includes 0.40 W/(m K) of tunnelling, which was calculated again with the walls' scattering added to the modes' widths. Of the heat in those grains, tunnelling aside, half is carried below 89 cm⁻¹ and nine tenths below 479, and the lowest three branches carry 59%. With tunnelling, the conductivity within such a grain is 1.84 W/(m K) along a, 2.65 along b and 1.53 along c. Tunnelling isn't calculated again for the mean values without four-phonon scattering and with one isotope of each element, but is held at 0.40 W/(m K).", "By the fitted force constants, the lowest optical mode at Γ is 98 cm⁻¹, moving the atoms mostly along b, with 69% of its kinetic energy on Ca and 29% on O (25% on O3); and the lowest mode of the waves that double the cell, at q = (1, 0, 1/2), is 43 cm⁻¹, moving the atoms mostly along b, with 42% of its kinetic energy on O (21% on O3 and 11% on O1), 22% on Cu, 22% on P and 14% on Ca. A mode can be low because its atoms are heavy, so these shares needn't show which atom is held most loosely.", "At 300 K its phonons are strongly damped. Heat then also shifts their frequencies, which is left out, and can change the value by a third or more.", "Its harmonic spectrum, by frozen waves, leaves it unsettled whether any mode is imaginary. The lowest came out at 6i cm⁻¹ at q = (0, 0, 1/5).", "The remaining notes are on the crystal's structure and ground state.", "Without a U, the gap in r²SCAN of a compound with moments on an open d shell can be several times too narrow."]}, "run_times": {"this_property": ["Drawing of randomly displaced supercells: 2 s on 4 vCPUs (AMD EPYC).", "r²SCAN single point, 58 runs (spin-polarised): from 18 s (78 atoms, 6 k-points) to 96 s (130 atoms, 6 k-points) on 16 vCPUs, summing to 42 min.", "PBEsol+U single point, 3 runs (26 atoms, spin-polarised): from 8 s (32 k-points) to 13 s (120 k-points) on 16 vCPUs (AMD EPYC), summing to 33 s.", "PBEsol+U search for the lowest filling of the orbitals (26 atoms, 12 k-points, spin-polarised, light settings): 23 s on 4 vCPUs (AMD EPYC).", "PBEsol+U relaxation (26 atoms, 32 k-points, spin-polarised, 9 steps): 25 s on 16 vCPUs (AMD EPYC).", "PBEsol+U single point with band energies, 2 runs (26 atoms, 120 k-points, spin-polarised): 29 s (bands at 46 k-points) and 38 s (bands at 132 k-points) on 16 vCPUs.", "PBEsol+U DFPT permittivity and Born charges with their ground state (26 atoms, 60 k-points, further k-points of its own for the field's response, spin-polarised): 67 s on 16 vCPUs (AMD EPYC).", "phono3py and FourPhonon, phonon Boltzmann transport with three-phonon scattering and randomly sampled four-phonon processes, after a fit of force constants to given forces (13 atoms, 630 three-phonon q-points): 7.3 min on 16 vCPUs (AMD EPYC).", "Together these used 14 vCPU-hours."]}}